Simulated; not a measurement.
{"material": "amorphous Si₆₄H₁₈C₉O₉ at 1.943 g/cm³", "family": "covalent amorphous films", "design": {"base": "Si", "second": "H", "second_percent": 18, "third": "C", "third_percent": 9, "fourth": "O", "fourth_percent": 9, "packing": 84}, "nominal_atomic_percent": {"C": 9.0, "H": 18.0, "O": 9.0, "Si": 64.0}, "method": "One cell of this glass, which learned potentials quenched from the melt and DFT then relaxed. One cell's values scatter about the glass's. Springs hindered gas molecules from forming while it was hot, and O from bonding to C or H. The density is an input. So fast a quench leaves far more dangling bonds than a real film has, and the composition may really crystallise or unmix. VASP then calculated the cells in r²SCAN+rVV10 at one k-point, without spin. A cell counts as relaxed if no force is over 0.15 eV/Å. A learned potential proposes how the ions follow a strain or a field, and directions in which it slides are pinned. That can leave one cell's modulus a fifth too high. The moduli are Voigt's averages, an upper bound. Neighbours are counted within 0.4 Å of the sum of their covalent radii but not across four-membered rings, and their means are over the atoms other than hydrogen. The mean bond length averages each kind of bond's median, and leaves out bonds to hydrogen. The formation energy is from the elements' crystals and molecules, whose runs had their own cutoff and k-meshes, with no correction. The electrons' responses are plain r²SCAN's. The spectrum is of independent electrons on a finer mesh, with the empty bands raised by HSE06's shift. The index is at 633 nm, from ε∞ in a finite field, with that spectrum's dispersion. A defect's absorption can pull a cell's index below √ε∞.", "check_against_measurements": {"summary": "Against measurements on deposited films, at their measured densities, this method's mean error, and its root-mean-square error in a change, were: Young's modulus 15% high and 31% (9 cases, and 4 with no value); index 31% high and 76% (10 cases, and 7 with no value); dielectric constant κ 4% low and 23% (13 cases, and 1 with no value). Over amorphous materials of all sorts, they were 1% high and 2% for 50 bond lengths, and 1% high and 13% for 53 coordination numbers. The index did no better than predicting no change. No formation energy or thermal conductivity was compared.", "properties": {"Young's modulus": {"bar": "missed, with an error in a change of 31%, against a bar of 22% and 143% for predicting no change", "least_change_taken_as_resolved": "37%"}, "dielectric constant κ": {"bar": "missed, with an error in a change of 23%, against a bar of 15% and 40% for predicting no change", "least_change_taken_as_resolved": "27%"}, "mean bond length": {"bar": "missed, with an error in a change of 2.7% among films, against a bar of 2% and 22% for predicting no change", "least_change_taken_as_resolved": "4%"}, "mean coordination number": {"bar": "missed, with an error in a change of 13% (15% among films), against a bar of 10% and 69% for predicting no change", "least_change_taken_as_resolved": "17%"}}, "failed": {"refractive index": "an error in a change of 76%, against a bar of 3.5% and 18% for predicting no change"}}, "caution": "Some of these results are doubtful; see the notes after them.", "atoms_in_the_cell": {"C": 10, "H": 20, "O": 10, "Si": 71}, "density_g_per_cm3": 1.943, "youngs_modulus_gpa": 77.71, "mean_coordination": 3.692, "mean_bond_length_angstrom": 2.234, "formation_energy_ev_per_atom": -0.165, "pressure_gpa": -2.781, "bulk_modulus_gpa": 44.595, "shear_modulus_gpa": 32.123, "hse06_gap_between_levels_at_gamma_ev": 0.32, "failures": ["It gave no response to a field. Its gap in r²SCAN is under 0.25 eV, which is too narrow for a finite field."], "structure_from_the_learned_potential": {"cubic_cell_side_angstrom": 12.516, "positions_angstrom": {"C": [[2.633, 0.322, 3.355], [1.124, 3.503, 6.032], [5.637, 9.957, 1.294], [1.033, 2.424, 5.187], [8.17, 2.013, 2.726], [0.564, 12.16, 7.739], [3.753, 11.779, 3.339], [8.488, 9.839, 3.15], [8.69, 10.864, 2.297], [4.144, 2.999, 0.27]], "H": [[10.949, 12.135, 1.4], [7.651, 2.171, 3.67], [5.873, 11.019, 1.312], [7.976, 11.681, 2.426], [7.64, 10.008, 3.82], [1.655, 12.343, 3.363], [2.657, 0.909, 2.434], [7.462, 1.65, 1.98], [3.577, 11.064, 2.535], [5.518, 9.601, 2.317], [4.717, 9.799, 0.736], [6.458, 9.417, 0.828], [0.871, 0.476, 7.086], [7.233, 3.959, 5.592], [8.603, 2.949, 2.378], [8.964, 1.282, 2.868], [5.18, 3.019, 0.626], [3.503, 2.817, 1.138], [2.192, 10.566, 0.506], [4.72, 12.252, 3.14]], "O": [[11.603, 6.42, 1.675], [0.916, 1.704, 0.703], [11.051, 2.979, 0.577], [11.912, 1.753, 2.823], [3.686, 5.219, 3.165], [10.848, 4.75, 3.461], [0.686, 5.9, 3.7], [0.431, 4.04, 1.921], [2.48, 7.677, 2.948], [12.479, 8.398, 3.175]], "Si": [[11.201, 7.936, 2.224], [10.825, 1.966, 7.451], [12.262, 11.033, 6.495], [1.927, 10.061, 6.045], [5.344, 7.501, 11.152], [3.504, 4.514, 9.01], [8.769, 2.407, 10.993], [9.29, 8.196, 3.625], [8.472, 6.522, 7.149], [7.396, 4.443, 11.765], [7.675, 9.974, 6.7], [10.826, 9.147, 0.252], [7.376, 1.304, 7.549], [10.636, 0.236, 5.75], [3.505, 2.205, 9.31], [3.885, 6.859, 2.811], [9.346, 5.641, 11.134], [2.866, 4.306, 6.603], [2.022, 5.378, 10.693], [0.148, 4.035, 10.297], [8.874, 12.476, 11.561], [1.741, 7.747, 6.063], [3.898, 10.905, 5.015], [9.441, 5.148, 8.81], [7.027, 8.089, 8.232], [4.405, 2.96, 5.457], [5.048, 1.691, 7.438], [9.88, 11.235, 0.882], [10.189, 11.804, 9.728], [5.013, 12.178, 10.85], [7.605, 6.432, 3.559], [1.101, 1.936, 9.876], [12.157, 5.245, 2.662], [2.258, 11.37, 7.994], [8.239, 12.3, 5.894], [9.45, 8.433, 6.078], [4.731, 8.088, 7.73], [0.081, 9.319, 11.164], [10.705, 3.673, 11.619], [7.102, 11.223, 10.498], [1.126, 7.46, 3.855], [1.504, 7.65, 10.064], [5.163, 4.63, 3.703], [4.868, 6.532, 0.742], [1.595, 11.062, 11.745], [11.94, 3.963, 6.671], [11.779, 5.293, 8.496], [0.338, 7.363, 7.955], [3.258, 10.863, 10.099], [6.626, 5.218, 1.659], [8.909, 2.763, 8.617], [11.279, 9.085, 7.47], [12.336, 2.585, 1.497], [9.416, 8.075, 11.173], [3.861, 4.76, 12.09], [2.637, 1.465, 4.866], [3.873, 1.559, 11.587], [3.68, 8.574, 9.818], [3.636, 0.087, 6.571], [10.736, 9.508, 9.718], [10.465, 3.942, 4.868], [5.453, 7.186, 4.545], [5.491, 9.325, 5.805], [8.195, 11.773, 8.417], [8.296, 4.977, 5.316], [11.733, 1.928, 4.471], [11.997, 0.589, 8.888], [1.595, 0.933, 11.911], [5.447, 5.214, 10.414], [3.743, 6.538, 6.244], [7.243, 8.763, 10.52]]}}, "structure_relaxed_by_dft": {"cubic_cell_side_angstrom": 12.516, "positions_angstrom": {"C": [[2.538, 0.259, 3.361], [1.099, 3.506, 6.024], [5.663, 9.741, 1.614], [1.016, 2.404, 5.198], [8.305, 2.079, 2.546], [0.591, 12.199, 7.764], [3.658, 11.714, 3.299], [8.517, 9.893, 3.145], [8.733, 10.924, 2.297], [4.106, 2.987, 0.238]], "H": [[11.031, 12.124, 1.368], [7.745, 2.175, 3.48], [5.96, 10.788, 1.575], [8.039, 11.762, 2.438], [7.682, 10.072, 3.836], [1.557, 12.279, 3.413], [2.521, 0.841, 2.431], [7.632, 1.741, 1.753], [3.444, 10.985, 2.511], [5.554, 9.433, 2.657], [4.715, 9.622, 1.086], [6.437, 9.137, 1.138], [0.901, 0.529, 7.125], [7.252, 3.965, 5.548], [8.734, 3.043, 2.266], [9.115, 1.359, 2.677], [5.132, 3.024, 0.635], [3.446, 2.803, 1.098], [2.13, 10.559, 0.507], [4.615, 12.185, 3.042]], "O": [[11.637, 6.442, 1.67], [0.921, 1.717, 0.68], [11.058, 2.989, 0.582], [11.941, 1.777, 2.825], [3.608, 5.219, 3.095], [10.872, 4.767, 3.448], [0.704, 5.921, 3.705], [0.452, 4.056, 1.907], [2.501, 7.717, 2.966], [12.504, 8.422, 3.186]], "Si": [[11.229, 7.958, 2.225], [10.799, 1.963, 7.469], [12.275, 11.06, 6.52], [1.937, 10.045, 6.095], [5.33, 7.516, 11.105], [3.47, 4.557, 8.986], [8.774, 2.417, 10.996], [9.288, 8.227, 3.596], [8.477, 6.571, 7.147], [7.381, 4.436, 11.741], [7.671, 9.985, 6.665], [10.833, 9.159, 0.237], [7.366, 1.323, 7.52], [10.626, 0.24, 5.779], [3.519, 2.254, 9.285], [3.882, 6.864, 2.772], [9.321, 5.674, 11.117], [2.845, 4.286, 6.564], [2.002, 5.42, 10.692], [0.149, 4.058, 10.3], [8.885, 12.47, 11.541], [1.76, 7.736, 6.091], [3.877, 10.861, 4.989], [9.438, 5.167, 8.789], [7.039, 8.162, 8.259], [4.374, 2.944, 5.364], [5.038, 1.711, 7.368], [9.913, 11.262, 0.873], [10.163, 11.833, 9.683], [4.984, 11.966, 11.316], [7.64, 6.442, 3.511], [1.108, 1.965, 9.867], [12.189, 5.263, 2.655], [2.284, 11.389, 8.031], [8.203, 12.316, 5.823], [9.46, 8.463, 6.05], [4.75, 8.082, 7.722], [0.059, 9.362, 11.136], [10.703, 3.704, 11.637], [7.047, 11.271, 10.528], [1.15, 7.481, 3.875], [1.492, 7.685, 10.055], [5.078, 4.63, 3.657], [4.827, 6.547, 0.689], [1.571, 11.085, 11.733], [11.913, 3.946, 6.679], [11.779, 5.299, 8.488], [0.333, 7.371, 7.956], [3.29, 10.892, 10.14], [6.588, 5.222, 1.628], [8.89, 2.769, 8.618], [11.289, 9.102, 7.445], [12.355, 2.6, 1.488], [9.397, 8.113, 11.156], [3.829, 4.756, 12.078], [2.611, 1.422, 4.859], [3.897, 1.527, 11.537], [3.665, 8.602, 9.787], [3.656, 0.054, 6.559], [10.719, 9.53, 9.688], [10.473, 3.971, 4.851], [5.487, 7.102, 4.485], [5.484, 9.28, 5.747], [8.15, 11.807, 8.418], [8.302, 5.003, 5.309], [11.71, 1.916, 4.467], [11.999, 0.627, 8.907], [1.617, 0.945, 11.896], [5.417, 5.214, 10.405], [3.775, 6.503, 6.248], [7.228, 8.823, 10.56]]}}, "notes_on_the_results": {"known_limit": "A later test found that the cells of amorphous Si₆₄H₁₈C₉O₉ at 1.943 g/cm³ (a packing of 84) have partly unmixed. On average, Si is 94% of the atoms in a cell's richer half and 39% in the other, where a random mix would give about 71% and 57%. The means over the cells may therefore depend on their size, and needn't be a uniform film's. "}, "run_times": ["melt and quenches on learned NEPs in LAMMPS, and an anneal on PET-MAD-S 1.6, 6 runs (111 to 112 atoms): 4,369 to 4,517 s each on 4 vCPUs (AMD EPYC).", "r²SCAN+rVV10 relaxation in VASP, 6 runs (111 to 112 atoms): 564 to 1,742 s each on 16 vCPUs (AMD EPYC).", "r²SCAN response to a field in VASP, 3 runs (111 to 112 atoms): 2,505 to 5,975 s each on 16 vCPUs (AMD EPYC).", "r²SCAN response to a field in VASP (again, by damped steps, as the Born charges had missed their sum rule), 2 runs (111 to 112 atoms): 4,933 to 9,325 s each on 16 vCPUs (AMD EPYC).", "r²SCAN+rVV10 force constants in VASP, 3 runs (111 to 112 atoms): 605 to 1,086 s each on 16 vCPUs (AMD EPYC, Intel Xeon).", "r²SCAN+rVV10 elastic constants in VASP, 6 runs (111 to 112 atoms): 1,216 to 2,040 s each on 16 vCPUs (AMD EPYC, Intel Xeon).", "HSE06 levels in VASP, 4 runs (111 to 112 atoms): 92 to 200 s each on 16 vCPUs (AMD EPYC, Intel Xeon).", "r²SCAN optical spectrum in VASP, 4 runs (111 to 112 atoms): 712 to 1,446 s each on 16 vCPUs (AMD EPYC).", "r²SCAN response to a field in VASP, with no result: 129 s on 16 vCPUs (AMD EPYC)."]}